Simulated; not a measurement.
{"formula": "LiAlSi2O6", "space_group": "C2/c", "property": "point defect", "of": {"defect": "Mg on Al's site"}, "method": {"name": "r²SCAN supercell at one k-point, searched from several starting structures in PBEsol, corrected for its size, and set against HSE06's band edges", "program": "VASP 6.6.1, with our DFT code for the band edges and the permittivity, and pydefect 0.10.1 for the correction", "known_error": "Twenty-four acceptors' levels were 0.26 eV from measured ones on average, and mostly too deep, and localised holes were up to 0.8 eV too deep; formation energies were 0.5 eV off for Schottky and Frenkel pairs, nearly all in halides, and a like calculation of neutral oxygen vacancies was 0.8 eV off."}, "notes": ["Charges from +1 to −1 were calculated, in a supercell of 80 atoms whose images lie 9.5 Å apart. There, at one mean-value k-point, away from Γ, VASP relaxed nine defect structures with PBEsol, and then, with r²SCAN, the best at each charge that the defect held. A relaxation stops, often at its first step in the second functional, once it is predicted to gain under 4 meV more in the first or 8 meV in the second, and that gain is counted. One that runs out of steps may have up to 50 meV left. The size correction (after Kumagai and Oba) uses a static permittivity of 7.0 to 13.4 by axis.", "The remaining notes are on the crystal's structure and ground state.", "The gap in r²SCAN is typically 20 to 30% too narrow, by our tests."], "caution": "Some of these results are doubtful; see the notes after them.", "values": {"host_band_gap_eV": 7.54, "stable_charges": [0, -1], "further_charges_may_be_stable": true, "transition_levels": [{"charges": "0/-1", "above_valence_band_eV": 1.91, "below_conduction_band_eV": 5.64, "kind": "hole localised at the defect"}], "formation_energy_with_fermi_level_at_valence_band_top_eV": {"+1": 2.15, "0": 1.29, "-1": 3.19}, "formation_energy_with_fermi_level_in_mid_gap_eV": -0.58, "growth_for_these_energies": {"favours_the_defect": "most", "chemical_potentials_from_elements_at_0_K_eV": {"Mg": -5.18, "Al": -6.89}, "in_equilibrium_with": ["the phases into which the crystal would decompose, in its place", "O₂ gas at 1000 K and 1 bar", "solid SiO₂ from the Materials Project", "solid LiAlSiO₄ from the Materials Project", "solid Li₂Si₂O₅ from the Materials Project", "solid MgSiO₃ from the Materials Project"]}, "unpaired_electrons": {"0": 1, "-1": 0}, "capture_of_a_carrier": {"charge_before": 0, "captures": "electron", "zero_phonon_line_eV": 5.64, "relaxation_energy_eV": 1.56, "mean_phonon_energy_meV": 83, "huang_rhys_factor": 18.7, "classical_barrier_to_nonradiative_capture_eV": 2.65, "emission_peak_if_radiative_eV": 4.07, "emission_width_at_300_K_eV": 0.88}}, "structure": {"cell": {"a": 9.495, "b": 8.388, "c": 5.221, "beta": 110.42}, "sites": [["Li", "4e", 0, 0.2284, 0.25], ["Al", "4e", 0, 0.5929, 0.25], ["Si", "8f", 0.2061, 0.0937, 0.7416], ["O", "8f", 0.1095, 0.4171, 0.1416], ["O", "8f", 0.1348, 0.2673, 0.6997], ["O", "8f", 0.1441, 0.0158, 0.4367]], "relaxed_in": "r²SCAN", "starting_structure": "a measured one from the Crystallography Open Database"}, "ground_state": {"method": "r²SCAN", "program": "our DFT code", "energy_above_hull_meV_per_atom": 7, "magnetic_order": "none"}, "notes_on_the_results": {"notes": ["Aligned by the mean electrostatic potential, HSE06's valence-band top lies 0.88 eV below r²SCAN's, and its conduction-band bottom 0.20 eV above r²SCAN's, whose gap is 6.46 eV with the supercell's settings. Unless it is said below, a deep level stays put while those edges move, so its depth changes by that edge's shift.", "At the level (0/−1) the hole is localised on a single O (one with 1 Li, 1 Mg and 1 Si neighbours). Its energy is taken from the orbital that it empties, in the distorted cell with that orbital filled, since r²SCAN would spread it out, and moves with the valence-band top from r²SCAN to HSE06. It isn't known whether the defect can turn positive, since no starting structure put a second hole into the first one's distortion.", "At a charge of −1, it has 6 O at 1.94 to 2.12 Å, where Al had 6 O at 1.82 to 2.00 Å. At a charge of 0 the defect has the localised hole. 82% of its orbital is on one O. The O's bond to Si, of 1.57 Å, lengthens by 0.08 Å, its bond to Mg, of 1.94 Å, lengthens by 0.09 Å, and its bond to Li, of 2.16 Å, lengthens by 0.54 Å. The O moves 0.34 Å relative to those neighbours.", "These energies put the crystal 7 meV per atom above its competing phases of other formulas, which is within the functional's error, so it is taken as level with them, which narrows the chemical potentials' range or fixes them.", "At a charge of 0 the defect can capture an electron from the conduction-band bottom, which frees 5.64 eV. The atoms then move, by 3.1 amu^½ Å in mass-weighted distance, and give 1.56 eV to phonons, so the emission peaks at 4.07 eV. Of that relaxation, 0.50 eV is the correction for the cell's size, mostly for the ions' polarisation beyond it. The motion and its forces are only those within the cell. By the forces that set off that motion, the phonons' mean energy is 83 meV, and so the Huang–Rhys factor is 19. That makes the band 0.85 eV wide at half its height in the cold, and 0.88 eV at 300 K. The two states' parabolas cross 2.7 eV up, which is the classical barrier to capture without light. Any error in HSE06's gap passes into these energies. Stiff modes rule the phonons' mean energy, so the Huang–Rhys factor is a lower bound. In our tests in GaN, this method's emission peaks were 0.15 to 0.9 eV too low.", "By this method a hole also traps itself in the perfect crystal, by 1.02 eV, so no more than the rest of its depth binds it to the defect.", "O₂ is taken as no richer than at 1000 K and 1 bar, and all else is at 0 K. With the Fermi level less than 4.35 eV below the conduction-band bottom its energy is below zero, so it would form until it had pushed the Fermi level back.", "Only the nearest neighbours are listed, so longer bonds may be left out. HSE06 often makes so wide a gap too narrow, by a few tenths of an eV or, in the widest, by over 2 eV, so levels may lie further from one edge or both than is given, and one just inside the true gap may be missed. The edges' error also passes into the formation energies of charged states, and of those with a shallow or localised carrier."]}, "run_times": {"this_property": ["Our DFT code, r²SCAN single point (20 atoms, 48 k-points): 7 s on 4 vCPUs (AMD EPYC).", "Our DFT code, HSE06 single point with band energies (20 atoms, 30 k-points, bands at 1 k-point): 32 s on 16 vCPUs (AMD EPYC).", "Our DFT code, r²SCAN single point with band energies (20 atoms, 96 k-points, bands at 4 k-points): 13 s on 4 vCPUs (AMD EPYC).", "Our DFT code, r²SCAN DFPT Γ-point phonons, permittivity and Born charges with their ground state (20 atoms, 48 k-points, further k-points of its own for the field's response): 26 s on 16 vCPUs (AMD EPYC).", "pydefect, finite-size charge corrections, 15 runs: 2 to 4 s each on 4 vCPUs (AMD EPYC), summing to 37 s.", "Its runs, timed or not, include those on the perfect crystal, and any on an element, but not those behind its hull of competing phases."]}}